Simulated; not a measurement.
{"formula": "ScSb3Te6", "space_group": "R-3m", "property": "thermal expansion", "method": {"name": "the quasi-harmonic approximation to first order (Grüneisen's relation), by finite displacements in r²SCAN+rVV10", "program": "The DFT code for the forces and stresses, with our own scripts for the phonons and their sums", "known_error": "In our test of r²SCAN+rVV10 on four simple layered crystals, none of them a halide, a metal or a magnet, the mean coefficient was up to 15% from the measured one, and an axis's up to a third."}, "notes": ["The phonons are frozen waves at the 8 distinct wavevectors of a superlattice 28.6 Å across, in supercells of up to 80 atoms, with the crystal pulled and pushed by up to 0.8%. The modes that bend and part the layers lie in a small part of the zone, so our own scripts interpolate the force constants to a dense mesh, leaving out the long-range field of any polar mode.", "The modes and the stiffness are kept as at 0 K, so above 300 K a real crystal's coefficient usually rises further than these do.", "The full quasi-harmonic approximation, which lets the crystal soften as it swells, tends to overshoot in insulators. Here the full approximation takes each frequency as a straight line in the strain. In our test on seven cubic crystals, a fifth to a third of its rise over the first-order value came from that simplification.", "The listed modes are at the volume of 0 K, and their Grüneisen parameters are for pressure from all sides. A single mode's is less sure than a group's, above all at a low frequency.", "Left out are defects, melting and other changes of phase, and any anharmonicity beyond the modes' shift with strain.", "A mean coefficient is over the directions, and at one temperature unless a range is named. The bulk moduli are Reuss's bound. Those at 0 and 300 K are the static lattice's at those temperatures' volumes, so they have only the softening that comes from swelling. The modes are grouped by frequency, and their Grüneisen parameters are weighted by heat capacity. Those, the thermal pressures and any compliances are at the volume of 0 K with zero-point motion, and the mean coefficient is the thermal pressure over three times the modulus there.", "Wavevectors q are in the reciprocal axes of the conventional cell.", "The values leave out spin–orbit coupling.", "The remaining notes are on the crystal's structure and ground state.", "Without spin–orbit coupling, a narrow gap in r²SCAN+rVV10 of a compound of Sb, Te, Hg or Tl can be too wide as well as too narrow."], "caution": "Some of these results are doubtful; see the notes after them.", "values": {"mean_linear_expansion_at_300_K_1e-6_per_K": 14.0, "expansion_by_axis_at_300_K_1e-6_per_K": {"a": 12.4, "b": 12.4, "c": 17.1}, "thermal_pressure_by_axis_at_300_K_MPa_per_K": {"a": 1.4, "b": 1.4, "c": 0.96}, "compliances_at_0_K_per_TPa": {"S11 + S12": 12.9, "S13": -6.55, "S33": 37.4}, "mean_linear_expansion_by_temperature_1e-6_per_K": {"100 K": 12.1, "200 K": 13.6, "300 K": 14.0, "400 K": 14.1, "500 K": 14.1, "700 K": 14.2, "1000 K": 14.2, "1300 K": null}, "mean_linear_expansion_from_300_to_1000_K_1e-6_per_K": 14.2, "fully_quasi_harmonic_expansion_at_300_K_1e-6_per_K": 15.9, "mean_gruneisen_parameter_at_300_K": 0.9, "mean_frequency_by_third_of_the_modes_cm-1": {"lowest": 54, "middle": 95, "highest": 151}, "gruneisen_parameter_by_third_of_the_modes": {"lowest": 0.9, "middle": 1.1, "highest": 0.7}, "part_of_mean_expansion_by_third_of_the_modes_1e-6_per_K": {"lowest": 4.9, "middle": 5.7, "highest": 3.4}, "thermal_pressure_at_300_K_MPa_per_K": 1.1, "zero_point_swelling_percent_of_volume": 0.28, "volume_at_300_K_Å3_per_atom": 32.81, "density_at_300_K_g_per_cm3": 5.95, "static_bulk_modulus_GPa": 28, "bulk_modulus_at_0_K_GPa": 27, "bulk_modulus_at_300_K_GPa": 24, "heat_capacity_at_constant_pressure_at_300_K_J_per_K_mol_atoms": 24.7, "specific_heat_at_300_K_J_per_g_K": 0.21, "calculated_wavevectors": [{"at": "Γ", "modes_as_cm-1_and_gruneisen_parameter": [[37, 1.9], [37, 1.9], [43, 0.2], [48, 1.4], [48, 1.4], [54, 0.6], [54, 0.6], [58, 1.2], [59, 0.1], [63, 0.6], [63, 0.6], [65, 0.4], [65, 0.4], [67, 1.2], [70, 0.3], [70, 0.3], [73, 0.1], [76, 1.0], [78, 2.7], [78, 2.7], [86, 1.2], [87, 0.7], [87, 0.7], [88, 1.4], [88, 1.4], [93, 1.1], [93, 1.1], [95, 1.8], [101, 0.9], [104, 0.7], [104, 0.7], [104, 1.3], [104, 1.3], [104, 0.8], [104, 0.8], [108, 1.0], [108, 0.6], [111, 0.7], [112, 0.6], [112, 0.6], [123, 0.8], [123, 0.8], [124, 0.6], [126, 0.8], [136, 0.8], [136, 0.8], [138, 0.8], [142, 0.7], [142, 0.7], [150, 0.7], [166, 0.5], [182, 0.83], [182, 0.83], [202, 0.72], [203, 0.53], [203, 0.53], [214, 0.6]]}, {"at": "q = (0, 0, 3/2)", "modes_as_cm-1_and_gruneisen_parameter": [[16, 7.1], [16, 7.1], [26, 7.8], [36, 1.2], [36, 1.2], [41, -0.7], [46, 0.8], [46, 0.8], [52, 0.0], [52, 0.0], [54, 0.2], [61, 0.7], [63, 0.7], [66, 1.0], [66, 1.0], [68, 0.7], [68, 0.7], [68, 1.1], [68, 1.1], [76, 0.7], [78, 0.9], [80, 2.4], [80, 2.4], [82, 0.8], [85, 0.5], [85, 0.5], [89, 1.6], [89, 1.6], [91, 1.8], [94, 1.1], [94, 1.1], [102, 1.0], [104, 0.7], [104, 0.7], [104, 0.8], [104, 0.8], [105, 0.4], [105, 1.3], [105, 1.3], [112, 0.8], [114, 0.8], [114, 0.8], [115, 1.1], [121, 0.7], [121, 0.7], [124, 0.7], [126, 0.9], [135, 0.7], [135, 0.7], [138, 0.8], [142, 0.7], [142, 0.7], [154, 0.8], [166, 0.5], [182, 0.84], [182, 0.84], [202, 0.48], [202, 0.48], [204, 0.66], [215, 0.62]]}, {"at": "q = (0, 1/4, 1/2)", "modes_as_cm-1_and_gruneisen_parameter": [[22, 4.0], [24, 2.0], [35, 1.4], [39, 1.4], [42, 0.1], [45, -0.2], [48, 0.8], [52, 0.2], [53, 0.5], [55, 0.8], [57, 0.2], [61, 0.9], [61, 1.1], [63, 0.8], [63, 0.7], [64, 1.1], [69, 0.9], [73, 0.5], [73, 1.0], [74, 0.9], [75, 0.8], [78, 0.9], [80, 1.7], [84, 1.0], [85, 1.6], [86, 1.0], [88, 1.7], [93, 1.6], [94, 0.9], [97, 1.4], [97, 1.3], [98, 1.3], [100, 0.9], [101, 0.9], [103, 0.7], [105, 0.9], [106, 1.0], [109, 0.6], [110, 0.8], [111, 0.8], [114, 0.9], [115, 0.9], [119, 0.8], [119, 0.7], [122, 0.6], [125, 0.7], [128, 0.8], [135, 0.7], [136, 0.8], [139, 0.7], [140, 0.7], [146, 0.5], [155, 0.5], [161, 0.5], [180, 0.83], [187, 0.67], [196, 0.69], [200, 0.53], [204, 0.57], [211, 0.6]]}, {"at": "q = (1/4, 0, 1)", "modes_as_cm-1_and_gruneisen_parameter": [[19, 3.4], [22, 0.6], [34, 0.8], [38, 1.2], [44, 0.8], [46, 0.3], [49, 1.2], [53, 0.5], [56, 1.1], [56, 0.8], [59, 1.0], [59, 0.5], [60, 0.5], [63, 0.8], [63, 1.2], [65, 0.7], [69, 0.8], [71, 0.6], [71, 0.2], [72, 0.4], [74, 0.6], [78, 2.3], [81, 1.1], [86, 1.1], [86, 0.9], [87, 1.9], [89, 1.7], [94, 1.5], [94, 1.1], [96, 1.4], [96, 1.4], [98, 1.2], [100, 0.8], [102, 0.9], [104, 0.7], [104, 0.9], [106, 1.1], [109, 0.8], [110, 0.6], [111, 0.8], [113, 0.8], [115, 0.8], [117, 0.6], [119, 0.8], [122, 0.6], [123, 0.7], [128, 0.8], [134, 0.6], [136, 0.8], [139, 0.8], [140, 0.7], [148, 0.5], [152, 0.6], [161, 0.5], [181, 0.85], [186, 0.71], [196, 0.67], [200, 0.52], [205, 0.58], [211, 0.62]]}, {"at": "q = (1/2, 0, 1/2)", "modes_as_cm-1_and_gruneisen_parameter": [[35, 0.5], [35, 0.7], [37, 0.8], [38, 0.2], [42, 1.1], [45, 1.3], [49, 0.4], [50, 0.7], [55, 1.0], [57, 1.2], [58, 2.4], [59, 0.6], [64, 1.9], [65, 0.4], [67, 0.2], [67, 1.3], [68, 0.5], [71, 0.7], [71, 0.9], [73, 0.7], [73, 1.4], [75, 0.8], [76, 1.6], [77, 0.9], [82, 1.0], [83, 1.6], [83, 2.5], [89, 1.7], [92, 1.7], [94, 0.9], [98, 1.3], [99, 1.0], [102, 0.9], [103, 0.6], [103, 0.9], [107, 0.8], [109, 0.9], [110, 0.7], [111, 0.7], [113, 0.7], [115, 0.7], [117, 0.7], [118, 0.5], [125, 0.7], [128, 0.7], [128, 0.8], [131, 0.8], [132, 0.7], [133, 0.9], [134, 0.5], [139, 0.6], [144, 0.6], [150, 0.6], [160, 0.5], [179, 0.82], [185, 0.73], [192, 0.76], [198, 0.57], [204, 0.59], [208, 0.6]]}, {"at": "q = (0, 1/2, 1)", "modes_as_cm-1_and_gruneisen_parameter": [[35, 0.8], [38, 1.6], [40, 1.4], [40, 0.6], [44, 1.0], [44, 1.4], [49, 0.8], [49, 0.1], [53, 0.7], [54, 1.0], [56, 1.1], [59, 0.5], [66, 0.6], [66, 0.4], [66, 0.7], [67, 2.9], [69, 0.5], [70, 1.0], [70, 0.3], [71, 1.0], [72, 1.1], [78, 1.1], [78, 2.0], [79, 1.1], [82, 0.8], [83, 2.4], [83, 1.6], [86, 1.7], [92, 1.6], [95, 0.9], [97, 1.1], [101, 1.1], [101, 0.8], [103, 0.7], [103, 0.9], [107, 0.9], [108, 0.7], [109, 0.6], [112, 0.5], [112, 0.8], [114, 0.7], [118, 0.9], [119, 0.6], [124, 0.8], [128, 0.8], [130, 0.7], [130, 0.8], [130, 0.9], [132, 0.6], [137, 0.6], [140, 0.6], [145, 0.6], [147, 0.6], [159, 0.5], [179, 0.86], [184, 0.72], [193, 0.68], [199, 0.54], [202, 0.6], [208, 0.59]]}, {"at": "q = (1/4, 1/4, 0)", "modes_as_cm-1_and_gruneisen_parameter": [[28, 0.4], [38, 1.8], [41, 0.4], [43, 0.2], [45, 0.9], [45, 0.7], [48, 0.6], [52, 1.4], [54, 0.6], [58, 0.6], [59, 0.6], [59, 1.2], [61, 1.1], [62, 1.2], [64, 0.8], [65, 0.4], [67, 1.8], [69, 0.9], [73, 1.2], [73, 0.8], [74, 0.7], [74, 0.6], [76, 0.8], [79, 1.0], [83, 2.2], [86, 1.9], [87, 1.0], [92, 1.8], [94, 1.4], [96, 1.3], [98, 1.1], [98, 1.3], [100, 0.8], [102, 0.8], [104, 0.8], [105, 0.9], [108, 0.8], [111, 0.7], [112, 0.6], [113, 0.8], [115, 0.6], [115, 0.8], [116, 0.8], [120, 0.6], [126, 0.8], [128, 0.6], [131, 0.7], [133, 0.6], [133, 0.7], [137, 0.7], [141, 0.7], [150, 0.6], [151, 0.5], [155, 0.5], [181, 0.77], [186, 0.71], [189, 0.78], [200, 0.53], [203, 0.61], [207, 0.61]]}, {"at": "q = (1/4, 1/4, 3/2)", "modes_as_cm-1_and_gruneisen_parameter": [[32, 2.2], [37, 0.9], [40, 0.2], [44, 0.3], [44, 0.8], [45, 0.8], [47, 0.3], [54, 2.1], [54, 0.5], [56, 0.5], [57, 0.9], [59, 0.5], [63, 1.1], [63, 1.0], [65, 1.1], [66, 1.9], [67, 0.4], [70, 1.1], [70, 1.2], [72, 0.6], [74, 0.7], [76, 0.6], [77, 1.0], [80, 1.4], [84, 0.7], [84, 1.8], [85, 2.2], [90, 1.6], [94, 1.2], [96, 1.3], [96, 1.2], [99, 1.3], [101, 0.9], [102, 0.8], [104, 0.8], [106, 0.9], [107, 0.8], [112, 0.7], [112, 0.7], [113, 0.7], [115, 0.5], [115, 0.8], [116, 0.9], [120, 0.5], [126, 0.8], [128, 0.7], [130, 0.7], [133, 0.7], [134, 0.7], [137, 0.6], [141, 0.7], [149, 0.5], [153, 0.5], [153, 0.6], [181, 0.8], [185, 0.75], [190, 0.73], [200, 0.5], [203, 0.6], [207, 0.64]]}]}, "structure": {"cell": {"a": 8.486, "c": 31.159}, "sites": [["Sc", "6c", 0, 0, 0.3897], ["Sb", "18h", 0.166, 0.834, 0.9348], ["Te", "3a", 0, 0, 0], ["Te", "6c", 0, 0, 0.2133], ["Te", "9e", 0.5, 0, 0], ["Te", "18h", 0.1575, 0.8425, 0.5524]], "relaxed_in": "r²SCAN+rVV10", "starting_structure": "an ordered model of a disordered alloy, made by putting other elements into a structure from the Materials Project or the Crystallography Open Database and relaxing it with the learned potential PET-OMat"}, "ground_state": {"method": "r²SCAN+rVV10", "program": "dft", "energy_above_hull_meV_per_atom": 8, "magnetic_order": "none"}, "notes_on_the_results": {"notes": ["As a check, a set that samples the zone more coarsely (the 4 distinct wavevectors of a superlattice 17.0 Å across, in supercells of up to 40 atoms) gives a mean coefficient of 13.9 × 10⁻⁶/K and a mean Grüneisen parameter of 0.90, both at 300 K. Along an axis the two sets' coefficients differ by up to 0.5 × 10⁻⁶/K.", "By 1300 K its length along an axis has changed by over 1.7%, beyond which this first-order theory isn't trusted. At face value, and if the crystal stays solid, its mean coefficient is 14.2 × 10⁻⁶/K at 1300 K, which isn't counted as a result.", "In the coarser set of wavevectors, the Grüneisen parameters of the groups of modes differ by up to 0.03, and their mean frequencies by up to 1%.", "Modes with a negative Grüneisen parameter cancel under 1% of what the rest adds to the mean coefficient. In the coarser set that share is 0%.", "In DFT the crystal has no imaginary mode at the wavevectors that were calculated for these numbers, at the volume that it has at rest. It is stable throughout the zone in the learned potentials PET-OMAD, PET-MAD and PET-OMat, on structures that the potentials relaxed and DFT didn't.", "A separate calculation of its harmonic spectrum, by frozen waves, found no imaginary mode at its own wavevectors."]}, "run_times": {"this_property": ["The learned potential PET-OMAD, relaxation, and quasi-harmonic phonons in supercells (20-atom unit cell): 2.3 min on 4 vCPUs (AMD EPYC).", "The learned potential PET-MAD, relaxation, and quasi-harmonic phonons in supercells (20-atom unit cell): 3.1 min on 4 vCPUs (AMD EPYC).", "The learned potential PET-OMat, relaxation, and quasi-harmonic phonons in supercells (20-atom unit cell): 2.6 min on 4 vCPUs (AMD EPYC).", "r²SCAN+rVV10 single point, 622 runs: from 12 s (20 atoms, 108 k-points) to 13 min (80 atoms, 24 k-points) on 16 vCPUs, summing to 39 h.", "Together these used 632 vCPU-hours."]}}